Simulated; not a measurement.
{"formula": "Mn2Fe2NiIrAl2", "space_group": "P-4m2", "property": "magnetocrystalline anisotropy and orbital moments", "method": {"name": "r²SCAN with spin–orbit coupling, in the projected form, by second variation, summed by tetrahedra", "program": "dft", "known_error": "On 20 ferromagnetic metals in our tests, given their measured structures and orders, it had the measured easy direction for 16 and the anisotropy constant within a factor of two for 10, but another order can reverse its sign. r²SCAN has no unique form for spins that can tilt. On 60 random magnets with small cells, in the DFT code but with smearing, older PAW data and coarser k-meshes, the spin–orbit part in its multicollinear form, which we trust less, differed from the projected form's by a median of 21%, and had the other sign for 6. In the projected form, second variation came within 10% of self-consistent runs for 56 of the 58 of those that had both."}, "notes": ["With so heavy an element, second variation can be a third off a self-consistent result.", "The anisotropy is for 0 K, and includes the dipolar energy. We haven't tested the orbital moments against measurements.", "The remaining notes are on the crystal's structure and ground state.", "r²SCAN puts the magnetic metals Cr, Fe and Co too low in energy beside many of their compounds, so one that has been made can seem unstable, most of all where that element is among its competing phases.", "r²SCAN can give a metal moments that are too large, or that the real one lacks, and can choose the wrong order."], "caution": "The crystal's structure or ground state is in some doubt; see the notes after the results.", "structure": {"cell": {"a": 4.066, "c": 6.069}, "sites": [["Mn", "2g", 0, 0.5, 0.2336], ["Fe", "1a", 0, 0, 0], ["Fe", "1c", 0.5, 0.5, 0.5], ["Ni", "1b", 0.5, 0.5, 0], ["Ir", "1d", 0, 0, 0.5], ["Al", "2g", 0, 0.5, 0.7671]], "relaxed_in": "r²SCAN", "starting_structure": "a calculated one from the Open Quantum Materials Database"}, "values": {"anisotropy_constant_MJ_per_m3": 2.63, "anisotropy_energy_meV_per_magnetic_atom": 0.33, "easy_axis": "b", "hard_axis": "c", "direction_is_clear_of_the_k_point_error": true, "orbital_moments_μB": {"spins along b": {"Mn": 0.028, "Fe2": 0.073, "Ni": 0.025, "Ir": 0.012}, "spins along a": {"Mn": 0.03, "Fe2": 0.042, "Ni": 0.027, "Ir": -0.009}}}, "ground_state": {"method": "r²SCAN", "program": "dft", "energy_above_hull_meV_per_atom": 95, "magnetic_order": "antiferromagnetic"}, "notes_on_the_results": {"notes": ["In the calculated order, spins are parallel out to 2.48 Å, and opposed in half of the Fe2–Mn pairs at 2.60 Å and in none of the Fe1–Ni pairs at 2.88 Å. An element's sites are numbered as they come in the structure. The real crystal's pattern can be another.", "Spin–orbit coupling is added to the collinear state by second variation. In r²SCAN the spin moments within atomic spheres are Mn ±3.33 and ±3.28; Fe1 ±1.32; Fe2 ±2.67; Ni ±0.60; Ir ±0.07; Al ±0.08 and ±0.03 μB. The magnetic atoms are taken to be those of Mn, Fe1, Fe2 and Ni.", "The easiest direction is b. Spins along a cost 0.330 meV per magnetic atom more, and along c, the hardest, 0.475. The barrier between the first two is K = 2.63 MJ/m³, to within about 0.06 from the k-points and how they are summed. The order has less symmetry than the crystal, and these directions are for one of its domains.", "In meV per magnetic atom, the energy along a less that along b is made of +0.349 from spin–orbit coupling in second variation with smearing, +0.015 from removing the smearing and −0.034 from the dipolar fields between the atoms (without a sample's shape). Half the change in each element's spin–orbit energy is Mn +0.019, Fe +0.184, Ni −0.016, Ir +0.151, Al −0.001. That splits what two elements cause together equally between them, and would add up to the first part if second order were exact.", "Orbital moments are means over a site's atoms, projected on orthogonalised (Löwdin) atomic orbitals, in second variation, and positive where parallel to the atom's spin.", "The dipolar part is summed over the spin density of the run without spin–orbit coupling. It leaves out each atom's field on itself, taking an atom to be all the points that lie nearest to it.", "In its projected form, r²SCAN sees the spin density only along the direction that is being tested, so a tilt of the spins away from that direction has no exchange field.", "The finest k-mesh has 6,561 points. The directions' energies are summed on it by tetrahedra, which have no smearing but converge more slowly with the k-mesh. The density, the spin and orbital moments and the elements' shares have a Gaussian smearing of 0.1 eV. The PAW data and the cutoff, of 627 eV, are the defaults of the DFT code.", "The remaining notes are on the crystal's structure and ground state.", "In its magnetic order, a distortion strains the crystal by up to 0.4% and shifts atoms by up to 0.03 Å, which is averaged out in the structure that is given."]}, "run_times": {"this_property": ["r²SCAN single point (16 atoms, 243 k-points, spin-polarised): 92 s on 8 vCPUs (Intel Xeon).", "NumPy and SciPy, dipolar sum over the spin density: 5 s on 8 vCPUs (Intel Xeon).", "r²SCAN single point with force-theorem magnetic anisotropy, continued from the converged state, 2 runs (16 atoms, 243 k-points, spin-polarised): 19 min (1,944-point k-mesh for the non-self-consistent bands) and 25 min (6,561-point k-mesh for the non-self-consistent bands) on 8 vCPUs (Intel Xeon).", "Together these used 6.1 vCPU-hours."]}}